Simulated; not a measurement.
{"material": "amorphous SiO₂/largely crystalline HfO₂ with an oxide layer of 50% Ba and 50% Y, at 3.6×10¹⁴ cations/cm²", "family": "thinner and thicker dipole layers between amorphous silica and largely crystalline hafnia", "design": {"dopant": "Y", "codopant": "Ba", "share": 50, "cations": 4}, "added_cations_1e14_per_cm2": {"Ba": 1.81, "Y": 1.81}, "method": "Learned potentials made this structure. NEP89 quenched the two films, and PET-MAD relaxed them, and then, with every mass set to 25 u, melted the middle of the stack at 5000 K, held it at 3200 K for 4.5 ps, cooled it to 1400 K in 9 ps and then to 100 K, and relaxed it. r²SCAN in our DFT code at 500 eV (PAW, Γ point, dipole correction) then relaxed it for up to 12 steps, towards 0.12 eV/Å. Atoms tagged 0 stayed where the potentials put them, and those tagged 2 moved as one body. The undoped stacks' and crystalline oxides' values were calculated beforehand in our DFT code, with the same PAW files. A threshold shift is the vacuum step of a blank, which is the same stack with a layer of HfO₂, less this stack's. The blank's layer has as many cations as this one. What HSE06 adds to the blank is taken from a blank with eight. No cell was tested for whether bonds still join the silica to the hafnia.", "check_against_measurements": {"summary": "At these doses this method failed its check, on La, Al and Y. With 4 cations their shifts from the blank were 0.165 V off (root mean square), where predicting no shift gives 0.166, and with 12 they were 0.37 V off, against 0.29. From the stack with no layer, which wasn't the check's zero, they were 0.05 and 0.20 V off. At both doses the three came out in the measured order, and differences between them were 0.04 and 0.31 V off, against 0.26 and 0.47 for predicting none. The measured values were interpolated or scaled from other doses. The other elements, and the gap, thickness and energy, are unchecked.", "properties": {}}, "limits": "There is no silicon channel, gate metal or fixed charge, and the layer was put at the interface by hand. The potentials have no explicit long-range electrostatics. PET-MAD's energies favour large dipoles more than r²SCAN's do, so it probably exaggerates differences between layers. The slab's free faces can set its gap. The melt's height is fixed by an assumed volume for each oxide, which the added thickness mostly repeats.", "zero_of_the_shifts": "The blank only adds HfO₂ to HfO₂, which should shift nothing, yet its vacuum step lies 0.21 ± 0.05 V from that of the stack with no layer, for an unknown cause. So the zero of these shifts is unsure by about that much, and those from the blank were mostly more negative than the measured ones.", "cells": 128, "threshold_shift_V": {"mean": -0.535, "standard_error": 0.074}, "added_thickness_angstrom": {"mean": 1.43, "standard_error": 0.024}, "slab_gap_r2SCAN_plus_HSE06_opening_eV": {"mean": 5.049, "standard_error": 0.038}, "energy_per_cation_from_crystalline_oxide_eV": {"mean": -1.122, "standard_error": 0.068}, "single_cells_shifts_V": [0.11, -1.37, -0.09, 0.59, -0.01, 0.16, -1.27, -0.02, -1.75, -0.79, -0.22, -1.49, 0.39, -1.0, -1.84, -1.33, -0.27, -1.47, 1.22, -1.14, 0.16, -0.89, -2.31, 1.01, -0.88, -0.62, -1.1, -1.24, -0.04, -1.0, -0.38, -0.66, -1.03, 0.02, -0.23, -0.82, -1.74, 0.62, 0.28, -1.11, -2.13, -0.27, -0.52, 0.24, -1.04, -0.7, -0.65, -1.32, -0.7, 0.86, -1.05, -1.23, 0.12, -0.64, 0.27, -1.69, -2.42, -0.35, -1.59, 0.14, -0.9, -1.89, 0.53, 0.09, 0.34, -0.47, -0.3, -0.59, 1.14, -1.21, 0.55, -0.54, 0.4, -1.27, 0.8, -0.32, 1.25, -0.94, -0.86, -1.09, 0.71, 0.56, -0.38, 0.18, -0.65, -0.2, 0.08, -1.2, -0.84, -0.2, 0.79, 0.83, 0.53, 0.57, -1.43, -1.56, -1.34, -1.89, -1.01, -1.72, -0.55, -2.4, -0.05, -2.63, -0.42, -0.86, -1.18, -0.5, -0.6, -0.99, 0.03, -0.76, -1.24, -0.74, -0.44, 0.4, -0.26, -0.38, -1.72, -1.42, 0.33, -0.07, -0.0, 0.47, -0.68, -0.07, 0.01, -0.08], "report": "Means over 128 cells, each ± its standard error. Learned potentials melted, quenched and relaxed them, and r²SCAN relaxed their middles further.\nThreshold shift from the blank: −0.53 ± 0.07 V. Single cells scatter by 0.84 V, with quartiles of −1.12, −0.54 and +0.08 V.\nThat is a dipole of −0.39 ± 0.05 D for each added cation, counted positive where the hafnia's side is positive.\nFrom the stack with no layer, the shift would be −0.32 ± 0.08 V. At this dose that zero came nearer the measurements, on the three elements that were compared.\nFormal ionic charges on the same atoms, with no electronic screening, would give −0.46 ± 0.31 V from the blank.\nIn 4 of the cells, HSE06 at fixed atoms moves the shift by −0.01 ± 0.01 V. That isn't included.\nNo measured shift was compared for Ba.\nMeasured with Y alone, in other stacks: −0.14 V for 0.1 nm of its oxide, and −0.22 V for 0.7 nm (Zheng et al., IEEE Transactions on Electron Devices, 2022).\nBa: effective coordination number 5.5, with Ba–O bonds of 2.73 Å. Of its oxygens, 60% also bind Si and 59% Hf. Its depths have a standard deviation of 1.4 Å.\nY: effective coordination number 5.1, with Y–O bonds of 2.25 Å. Of its oxygens, 49% also bind Si and 63% Hf. Its depths have a standard deviation of 1.4 Å.\nAgainst the stack with no layer, Si–O–Si bridges change by −0.8 ± 0.2 a cell, and oxygens on just one Si by +1.7 ± 0.3. Against the blank, whose HfO₂ itself opens about two bridges, they change by +0.7 ± 0.2 and −1.4 ± 0.3.\nThickness added to the stack with no layer: +1.43 ± 0.02 Å. The melt was held 1.47 Å taller, by an assumed 40.5 Å³ for each added cation with its oxygen, so this thickness mostly repeats an input.\nGap of the whole slab: 5.05 ± 0.04 eV, against 5.13 in the blank. It is r²SCAN's mean of 3.98 eV, plus the 1.07 eV that HSE06 adds in 4 of the cells.\nIn r²SCAN the highest filled state lies 94% on O, with 34% in the two unmelted outer layers. In r²SCAN the lowest empty state lies 47% on O, 43% on Hf, 6% on Si, with 62% in the two unmelted outer layers. A state's shares are as our DFT code divides it among the atoms, and another division would give other shares.\nEnergy to take in a cation from BaO (space group 225, relaxed in r²SCAN in VASP) and Y₂O₃ (space group 206, relaxed in r²SCAN in VASP): −1.12 ± 0.07 eV. It includes what the fast quench leaves in the glass.\nThe blank's layer has as many cations as this one. What HSE06 adds to the blank is taken from a blank with eight. No cell was tested for whether bonds still join the silica to the hafnia.\nr²SCAN's root mean square force on the melted atoms was 0.19 eV/Å before it relaxed them. The largest force left in a cell has a median of 0.10 eV/Å, and is at most 1.78.", "run_times": ["melt and quench of 2 cells with the learned potential PET-MAD, 64 runs (153 atoms): 1,870 to 5,090 s each on 4 vCPUs (AMD EPYC, Intel Xeon).", "r²SCAN relaxation in our DFT code, 128 runs (153 atoms): 103 to 1,250 s each on 16 vCPUs (AMD EPYC, Intel Xeon).", "HSE06 single point in our DFT code, 4 runs (153 atoms): 381 to 768 s each on 16 vCPUs (AMD EPYC, Intel Xeon)."]}